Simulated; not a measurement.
{"formula": "YTi2Si2", "space_group": "I4/mmm", "property": "plasma frequency and Fermi velocity", "method": {"name": "r²SCAN", "program": "The DFT code and BoltzTraP2 26.3.1", "known_error": "In our tests on 28 metals, its plasma frequencies missed the measured ones by 13% in the median and were mostly too high, most of all in the magnets Fe and FeSn, at 1.7 and 2.6 times the measured."}, "notes": ["BoltzTraP2 interpolated the bands from 1781 irreducible k-points. The sums over the Fermi surface are at 300 K, without spin–orbit coupling, averaged over magnetic domains. The plasma frequency is Drude's, unscreened. All electrons are taken to have one mean free path λ, which isn't calculated. Correlations that make electrons heavier are left out.", "These are the figures of the magnetic order that is given, and can change much with that order.", "The remaining notes are on the crystal's structure and ground state.", "r²SCAN can give a metal moments that are too large, or that the real one lacks, and can choose the wrong order."], "caution": "The crystal's structure or ground state is in some doubt; see the notes after the results.", "structure": {"cell": {"a": 4.017, "c": 11.485}, "sites": [["Y", "2a", 0, 0, 0], ["Ti", "4d", 0, 0.5, 0.25], ["Si", "4e", 0, 0, 0.3958]], "relaxed_in": "r²SCAN", "starting_structure": "a calculated one from the Open Quantum Materials Database"}, "values": {"plasma_frequency_eV": 2.32, "rms_fermi_velocity_1e5_m_per_s": 3.48, "resistivity_times_mean_free_path_1e-16_ohm_m2": 34.1, "lowest_plasma_frequency_eV": 2.26, "highest_plasma_frequency_eV": 2.34, "resistivity_times_mean_free_path_along_best_axis_1e-16_ohm_m2": 33.7, "resistivity_times_mean_free_path_along_worst_axis_1e-16_ohm_m2": 34.9}, "ground_state": {"method": "r²SCAN", "program": "dft", "energy_above_hull_meV_per_atom": 52, "magnetic_order": "antiferromagnetic"}, "notes_on_the_results": {"notes": ["The plasma frequency is 2.34 eV in the ab plane and 2.26 along c, with a root mean square of 2.32. On their own k-mesh, these sums have 0.31 states per eV and atom at the Fermi level.", "The resistivity times λ is 33.7 × 10⁻¹⁶ Ω m² in the ab plane and 34.9 along c, with a harmonic mean of 34.1.", "The remaining notes are on the crystal's structure and ground state.", "In its magnetic order, a distortion strains the crystal by up to 0.3% and shifts atoms by up to 0.02 Å, which is averaged out in the structure that is given."]}, "run_times": {"this_property": ["r²SCAN single point with band energies, 12 runs (20 atoms, 288 k-points, spin-polarised): from 31 s (bands at 44 k-points) to 1.9 min (bands at 593 k-points) on 16 vCPUs (AMD EPYC), summing to 18 min.", "BoltzTraP2, band interpolation and Boltzmann transport, 5 runs (20 atoms, 18 bands): from 6 s (106 irreducible k-points) to 24 s (1,781 irreducible k-points) on 4 vCPUs (Intel Xeon), summing to 56 s.", "Together these used 4.7 vCPU-hours."]}}